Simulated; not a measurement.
{"material": "Ni(001) on B₂O₃(01−11) (trigonal boria structure)", "family": "metal films on oxides and halides", "design": {"metal": "Ni(001)", "substrate": "B2O3(01-11)"}, "interface": "Ni(001) on B₂O₃(01−11) (trigonal boria structure)", "metal_structure": "fcc", "model": "A clean film on a clean face, at 0 K. It is strained to a common cell with at least six of its atoms to a layer, and never to a smaller one or a multiple of that, even where the two lattices match, so it usually meets the face at many different sites. The work of adhesion is the work to part them, or twice the metal's surface energy if that is less. The contact angle follows from it by the Young–Dupré equation.", "method": "r²SCAN+rVV10 with PAW at 450 eV, in the DFT code. The learned potential PET-MAD searched for the face's reconstruction and the film's placing, and DFT relaxed the lowest that it found, with the ceramic's lower half held and the film's outer layers rigid. There is no dipole correction. Each material's crystal and surface energy, and an insulator's band edges, were calculated once beforehand, and aren't among this design's timed runs.", "check_against_measurements": {"summary": "The work of adhesion was compared with published wetting, mostly read at second hand (Harding 1970, Ogino 1973, Li 1992, Gladkikh 2015, and others). Nearly all is of liquid drops, whose works were divided by 0.78, the median ratio of the liquids' measured tensions to the calculated surface energies. On 46 pairs, changes were 0.73 J/m² off, against 0.84 for predicting none, but changes of substrate alone were no better than predicting none, and Fe, Co and Ni on silica came out about 1 J/m² too low. So the least change is supported only for a change of metal. A single contact angle, fitted to all pairs, does better, at 0.60. Pairs that reacted in the laboratory were left out, though some are allowed here, such as Ti on MgO. The angle was not scored, and the height and the barrier are unchecked. Three pairs that were found later, on Y₂O₃ and BaTiO₃, were missed by 0.4 to 0.6 J/m², and leave those figures nearly as they are. Only 16 of the listed crystals were compared, so the rest are unchecked, as are films of Sb, Bi and compounds.", "properties": {"work of adhesion": {"bar": "missed, with an error in a change of 0.73 J/m² where at most 0.45 was allowed, and 73% of signs right where 80% were needed", "least_change_taken_as_resolved": "0.8 J/m²"}}, "failed": {"a work of adhesion's change between two substrates": "an error in a change of 0.68 J/m², against a bar of 0.45 and 0.60 for predicting no change"}}, "warnings": ["The pair was screened for reactions by a potential with no spin, which can miss this metal's."], "work_of_adhesion_J_per_m2": 0.61, "work_to_part_J_per_m2": 0.61, "work_to_part_before_sides_relax_J_per_m2": 1.33, "work_to_part_by_PET_MAD_J_per_m2": 0.28, "given_back_as_sides_relax_J_per_m2": {"film": 0.07, "ceramic": 0.65}, "contact_angle_degrees": 142, "metal_surface_energy_J_per_m2": 2.91, "ceramic_surface_energy_mean_of_both_faces_J_per_m2": 0.57, "first_layer_above_highest_ceramic_atom_angstrom": 1.89, "first_layer_to_nearest_ceramic_atom": {"Ni–O": {"least_angstrom": 1.92, "mean_angstrom": 2.59, "film_atoms": 19, "film_atoms_near_the_least": 7, "near_means_within_angstrom": 0.35}, "Ni–B": {"least_angstrom": 2.05, "mean_angstrom": 2.9, "film_atoms": 19, "film_atoms_near_the_least": 3, "near_means_within_angstrom": 0.35}}, "in_the_top_angstrom_of_a_cell_of_the_bare_face": "4 O and 3 B", "area_angstrom2": 117.2, "film_principal_strains": [0.0516, -0.0238], "angle_as_laid_between_film_shortest_in_plane_bond_and_face_shortest_repeat_degrees": 22.7, "k_mesh": [3, 2, 1], "electron_barrier_with_HSE06_edges_eV": 3.36, "ceramic_HSE06_gap_on_its_mesh_eV": 8.53, "barrier_range_over_the_middle_atoms_eV": 0.35, "barrier_definition": "The bulk's HSE06 conduction edge, lined up on the electrostatic potential at the slab's middle atoms, less the slab's r²SCAN+rVV10 Fermi level. The range is the span of those atoms' line-ups. That span is between single sites of a thin, relaxed slab, and isn't the mean's error. In 173 test designs the innermost atoms alone moved the mean by at most about 0.25 eV.", "bulk_HSE06_and_r2SCAN_edges_seconds_on_16_CPUs": 144, "crystals": ["B₂O₃ is indexed in P3121, with a = 4.324 Å, c = 8.221 Å, as DFT relaxed it. It started from the Crystallography Open Database's entry 1510796, which PET-MAD relaxed first."], "structure_relaxed_by_PET_MAD": {"cell_angstrom": [[2.162, 9.034, 0.0], [-12.971, 0.0, 0.0], [0.0, 0.0, 27.251]], "elements": ["O", "O", "O", "B", "B", "B", "O", "O", "O", "O", "O", "O", "B", "B", "B", "O", "O", "O", "B", "B", "B", "O", "O", "O", "B", "B", "B", "O", "O", "O", "B", "B", "B", "O", "O", "O", "O", "O", "O", "B", "B", "B", "O", "O", "O", "O", "O", "O", "B", "B", "B", "O", "O", "O", "O", "O", "O", "B", "B", "B", "O", "O", "O", "B", "B", "B", "O", "O", "O", "B", "B", "B", "O", "O", "O", "B", "B", "B", "O", "O", "O", "O", "O", "O", "B", "B", "B", "O", "O", "O", "O", "O", "O", "B", "B", "B", "O", "O", "O", "O", "O", "O", "B", "B", "B", "O", "O", "O", "B", "B", "B", "O", "O", "O", "B", "B", "B", "O", "O", "O", "B", "B", "B", "O", "O", "O", "O", "O", "O", "B", "B", "B", "O", "O", "O", "Ni", "Ni", "Ni", "Ni", "Ni", "Ni", "Ni", "Ni", "Ni", "Ni", "Ni", "Ni", "Ni", "Ni", "Ni", "Ni", "Ni", "Ni", "Ni", "Ni", "Ni", "Ni", "Ni", "Ni", "Ni", "Ni", "Ni", "Ni", "Ni", "Ni", "Ni", "Ni", "Ni", "Ni", "Ni", "Ni", "Ni", "Ni", "Ni", "Ni", "Ni", "Ni", "Ni", "Ni", "Ni", "Ni", "Ni", "Ni", "Ni", "Ni", "Ni", "Ni", "Ni", "Ni", "Ni", "Ni", "Ni", "Ni", "Ni", "Ni", "Ni", "Ni", "Ni", "Ni", "Ni", "Ni", "Ni", "Ni", "Ni", "Ni", "Ni", "Ni", "Ni", "Ni", "Ni", "Ni"], "positions_angstrom": [[-6.876, 1.654, 5.5], [-2.552, 1.654, 5.5], [-11.2, 1.654, 5.5], [-6.295, 0.506, 5.929], [-1.971, 0.506, 5.929], [-10.619, 0.506, 5.929], [-9.105, 8.329, 5.776], [-4.781, 8.329, 5.776], [-0.458, 8.329, 5.776], [-8.33, 3.383, 6.043], [-4.006, 3.383, 6.043], [0.318, 3.383, 6.043], [-7.436, 2.461, 6.46], [-3.112, 2.461, 6.46], [-11.76, 2.461, 6.46], [-5.858, 4.724, 6.381], [-1.534, 4.724, 6.381], [-10.182, 4.724, 6.381], [-8.817, 4.572, 6.436], [-4.493, 4.572, 6.436], [-0.169, 4.572, 6.436], [-5.186, 0.568, 6.755], [-0.862, 0.568, 6.755], [-9.51, 0.568, 6.755], [-6.646, 5.764, 6.763], [-2.322, 5.764, 6.763], [-10.969, 5.764, 6.763], [-8.018, 5.652, 6.752], [-3.695, 5.652, 6.752], [0.629, 5.652, 6.752], [-9.37, 7.736, 6.985], [-5.046, 7.736, 6.985], [-0.722, 7.736, 6.985], [-6.144, 6.954, 7.182], [-1.82, 6.954, 7.182], [-10.468, 6.954, 7.182], [-7.13, 2.213, 7.79], [-2.806, 2.213, 7.79], [-11.453, 2.213, 7.79], [-5.494, 0.044, 7.98], [-1.17, 0.044, 7.98], [-9.818, 0.044, 7.98], [-8.699, 8.184, 8.108], [-4.375, 8.184, 8.108], [-0.051, 8.184, 8.108], [-8.79, 3.432, 8.932], [-4.467, 3.432, 8.932], [-0.143, 3.432, 8.932], [-7.719, 2.578, 8.971], [-3.395, 2.578, 8.971], [-12.043, 2.578, 8.971], [-4.79, 0.453, 9.068], [-0.466, 0.453, 9.068], [-9.113, 0.453, 9.068], [-6.159, 4.891, 9.532], [-1.835, 4.891, 9.532], [-10.483, 4.891, 9.532], [-9.447, 4.095, 9.93], [-5.123, 4.095, 9.93], [-0.8, 4.095, 9.93], [-8.012, 6.233, 9.938], [-3.688, 6.233, 9.938], [0.635, 6.233, 9.938], [-6.65, 6.078, 9.995], [-2.326, 6.078, 9.995], [-10.973, 6.078, 9.995], [-7.139, 2.162, 10.154], [-2.815, 2.162, 10.154], [-11.463, 2.162, 10.154], [-8.811, 7.3, 10.25], [-4.488, 7.296, 10.261], [-0.161, 7.299, 10.256], [-10.173, 7.138, 10.342], [-5.848, 7.129, 10.361], [-1.524, 7.136, 10.347], [-5.092, 0.194, 10.383], [-0.756, 0.194, 10.386], [-9.415, 0.197, 10.384], [-8.303, 8.456, 10.788], [-3.979, 8.454, 10.794], [0.349, 8.458, 10.792], [-9.148, 3.842, 11.26], [-4.814, 3.859, 11.257], [-0.466, 3.889, 11.247], [-7.697, 1.725, 11.315], [-3.367, 1.708, 11.314], [-12.013, 1.735, 11.32], [-8.748, 0.854, 11.388], [-4.424, 0.849, 11.391], [-0.086, 0.851, 11.394], [-6.557, 5.072, 12.345], [-2.207, 5.148, 12.289], [-10.863, 5.127, 12.283], [-5.48, 4.207, 12.391], [-1.119, 4.296, 12.355], [-9.822, 4.22, 12.381], [-7.07, 2.101, 12.484], [-2.733, 2.055, 12.495], [-11.415, 2.166, 12.484], [-8.261, 6.328, 13.359], [-3.93, 6.376, 13.344], [0.414, 6.436, 13.212], [-7.181, 5.507, 13.481], [-2.889, 5.515, 13.418], [-11.419, 5.704, 13.389], [-10.112, 7.739, 13.466], [-5.776, 7.768, 13.52], [-1.448, 7.768, 13.514], [-8.739, 7.579, 13.556], [-4.414, 7.617, 13.599], [-0.072, 7.653, 13.531], [-9.444, 3.757, 13.619], [-5.021, 3.747, 13.6], [-0.686, 3.827, 13.571], [-6.608, 8.822, 13.81], [-2.257, 8.802, 13.881], [2.092, 8.829, 13.79], [-7.962, 8.665, 13.799], [-3.618, 8.692, 13.898], [0.718, 8.731, 13.816], [-7.388, 1.876, 13.782], [-2.943, 1.774, 13.802], [-11.77, 1.996, 13.782], [-8.336, 1.009, 14.244], [-3.907, 0.962, 14.352], [-12.526, 0.969, 14.257], [-6.801, 4.98, 14.708], [-2.602, 4.824, 14.583], [-10.992, 5.308, 14.648], [-5.912, 3.785, 14.698], [-1.673, 3.748, 14.541], [-10.377, 3.965, 14.665], [-6.741, 2.59, 14.761], [-2.196, 2.446, 14.749], [-11.376, 2.905, 14.752], [-13.859, 7.707, 16.74], [-14.734, 10.064, 16.56], [-11.61, 8.63, 16.704], [-12.366, 11.059, 16.572], [-13.14, 13.556, 16.544], [-8.508, 7.297, 16.701], [-9.326, 9.576, 16.679], [-10.057, 12.047, 16.57], [-13.065, 5.397, 16.688], [-6.242, 8.185, 16.75], [-7.035, 10.553, 16.644], [-7.744, 12.931, 16.682], [-10.768, 6.235, 16.514], [-16.128, 6.84, 16.743], [-3.997, 9.096, 16.716], [-4.751, 11.491, 16.653], [-5.594, 14.024, 16.54], [-2.602, 12.588, 16.571], [-5.386, 5.881, 16.679], [-14.594, 6.054, 18.351], [-15.39, 8.47, 18.352], [-12.291, 6.995, 18.322], [-13.144, 9.433, 18.3], [-13.925, 11.797, 18.253], [-9.236, 5.581, 18.291], [-10.066, 7.937, 18.316], [-10.874, 10.37, 18.284], [-11.64, 12.719, 18.263], [-6.982, 6.534, 18.334], [-7.788, 8.934, 18.34], [-8.563, 11.29, 18.31], [-9.354, 13.664, 18.315], [-3.901, 5.098, 18.319], [-4.705, 7.483, 18.369], [-5.496, 9.884, 18.343], [-6.258, 12.244, 18.327], [-3.195, 10.838, 18.306], [-4.033, 13.217, 18.308], [-13.857, 7.732, 20.018], [-14.654, 10.11, 20.018], [-11.582, 8.683, 20.018], [-12.378, 11.061, 20.018], [-13.175, 13.438, 20.018], [-8.509, 7.257, 20.018], [-9.306, 9.634, 20.018], [-10.102, 12.012, 20.018], [-13.061, 5.355, 20.018], [-6.234, 8.208, 20.018], [-7.03, 10.585, 20.018], [-7.827, 12.963, 20.018], [-10.785, 6.306, 20.018], [-16.133, 6.781, 20.018], [-3.958, 9.159, 20.018], [-4.754, 11.536, 20.018], [-5.551, 13.914, 20.018], [-2.479, 12.487, 20.018], [-5.437, 5.83, 20.018], [-14.597, 6.068, 21.751], [-15.393, 8.446, 21.751], [-12.321, 7.019, 21.751], [-13.118, 9.396, 21.751], [-13.914, 11.774, 21.751], [-9.249, 5.593, 21.751], [-10.046, 7.97, 21.751], [-10.842, 10.347, 21.751], [-11.638, 12.725, 21.751], [-6.973, 6.544, 21.751], [-7.77, 8.921, 21.751], [-8.566, 11.298, 21.751], [-9.363, 13.676, 21.751], [-3.901, 5.117, 21.751], [-4.698, 7.494, 21.751], [-5.494, 9.872, 21.751], [-6.291, 12.249, 21.751], [-3.218, 10.823, 21.751], [-4.015, 13.2, 21.751]]}, "structure_relaxed_by_DFT": {"cell_angstrom": [[2.162, 9.034, 0.0], [-12.971, 0.0, 0.0], [0.0, 0.0, 27.251]], "elements": ["O", "O", "O", "B", "B", "B", "O", "O", "O", "O", "O", "O", "B", "B", "B", "O", "O", "O", "B", "B", "B", "O", "O", "O", "B", "B", "B", "O", "O", "O", "B", "B", "B", "O", "O", "O", "O", "O", "O", "B", "B", "B", "O", "O", "O", "O", "O", "O", "B", "B", "B", "O", "O", "O", "O", "O", "O", "B", "B", "B", "O", "O", "O", "B", "B", "B", "O", "O", "O", "B", "B", "B", "O", "O", "O", "B", "B", "B", "O", "O", "O", "O", "O", "O", "B", "B", "B", "O", "O", "O", "O", "O", "O", "B", "B", "B", "O", "O", "O", "O", "O", "O", "B", "B", "B", "O", "O", "O", "B", "B", "B", "O", "O", "O", "B", "B", "B", "O", "O", "O", "B", "B", "B", "O", "O", "O", "O", "O", "O", "B", "B", "B", "O", "O", "O", "Ni", "Ni", "Ni", "Ni", "Ni", "Ni", "Ni", "Ni", "Ni", "Ni", "Ni", "Ni", "Ni", "Ni", "Ni", "Ni", "Ni", "Ni", "Ni", "Ni", "Ni", "Ni", "Ni", "Ni", "Ni", "Ni", "Ni", "Ni", "Ni", "Ni", "Ni", "Ni", "Ni", "Ni", "Ni", "Ni", "Ni", "Ni", "Ni", "Ni", "Ni", "Ni", "Ni", "Ni", "Ni", "Ni", "Ni", "Ni", "Ni", "Ni", "Ni", "Ni", "Ni", "Ni", "Ni", "Ni", "Ni", "Ni", "Ni", "Ni", "Ni", "Ni", "Ni", "Ni", "Ni", "Ni", "Ni", "Ni", "Ni", "Ni", "Ni", "Ni", "Ni", "Ni", "Ni", "Ni"], "positions_angstrom": [[-6.876, 1.654, 5.5], [-2.552, 1.654, 5.5], [-11.2, 1.654, 5.5], [-6.295, 0.506, 5.929], [-1.971, 0.506, 5.929], [-10.619, 0.506, 5.929], [-9.105, 8.329, 5.776], [-4.781, 8.329, 5.776], [-0.458, 8.329, 5.776], [-8.33, 3.383, 6.043], [-4.006, 3.383, 6.043], [0.318, 3.383, 6.043], [-7.436, 2.461, 6.46], [-3.112, 2.461, 6.46], [-11.76, 2.461, 6.46], [-5.858, 4.724, 6.381], [-1.534, 4.724, 6.381], [-10.182, 4.724, 6.381], [-8.817, 4.572, 6.436], [-4.493, 4.572, 6.436], [-0.169, 4.572, 6.436], [-5.186, 0.568, 6.755], [-0.862, 0.568, 6.755], [-9.51, 0.568, 6.755], [-6.646, 5.764, 6.763], [-2.322, 5.764, 6.763], [-10.969, 5.764, 6.763], [-8.018, 5.652, 6.752], [-3.695, 5.652, 6.752], [0.629, 5.652, 6.752], [-9.37, 7.736, 6.985], [-5.046, 7.736, 6.985], [-0.722, 7.736, 6.985], [-6.144, 6.954, 7.182], [-1.82, 6.954, 7.182], [-10.468, 6.954, 7.182], [-7.13, 2.213, 7.79], [-2.806, 2.213, 7.79], [-11.453, 2.213, 7.79], [-5.494, 0.044, 7.98], [-1.17, 0.044, 7.98], [-9.818, 0.044, 7.98], [-8.699, 8.184, 8.108], [-4.375, 8.184, 8.108], [-0.051, 8.184, 8.108], [-8.79, 3.432, 8.932], [-4.467, 3.432, 8.932], [-0.143, 3.432, 8.932], [-7.719, 2.578, 8.971], [-3.395, 2.578, 8.971], [-12.043, 2.578, 8.971], [-4.79, 0.453, 9.068], [-0.466, 0.453, 9.068], [-9.113, 0.453, 9.068], [-6.159, 4.891, 9.532], [-1.835, 4.891, 9.532], [-10.483, 4.891, 9.532], [-9.447, 4.095, 9.93], [-5.123, 4.095, 9.93], [-0.8, 4.095, 9.93], [-8.012, 6.233, 9.938], [-3.688, 6.233, 9.938], [0.635, 6.233, 9.938], [-6.65, 6.078, 9.995], [-2.326, 6.078, 9.995], [-10.973, 6.078, 9.995], [-7.139, 2.162, 10.154], [-2.815, 2.162, 10.154], [-11.463, 2.162, 10.154], [-8.81, 7.298, 10.268], [-4.486, 7.293, 10.282], [-0.16, 7.297, 10.273], [-10.175, 7.146, 10.326], [-5.85, 7.134, 10.352], [-1.525, 7.143, 10.332], [-5.092, 0.201, 10.394], [-0.759, 0.203, 10.395], [-9.415, 0.205, 10.393], [-8.303, 8.458, 10.785], [-3.979, 8.456, 10.793], [0.348, 8.462, 10.788], [-9.142, 3.832, 11.248], [-4.817, 3.844, 11.246], [-0.462, 3.881, 11.235], [-7.701, 1.748, 11.323], [-3.372, 1.73, 11.324], [-12.013, 1.753, 11.328], [-8.75, 0.867, 11.386], [-4.428, 0.863, 11.39], [-0.091, 0.868, 11.391], [-6.536, 5.076, 12.354], [-2.198, 5.152, 12.267], [-10.849, 5.13, 12.252], [-5.469, 4.194, 12.404], [-1.108, 4.306, 12.355], [-9.81, 4.224, 12.385], [-7.067, 2.136, 12.469], [-2.731, 2.083, 12.484], [-11.403, 2.184, 12.469], [-8.231, 6.338, 13.371], [-3.916, 6.394, 13.312], [0.42, 6.455, 13.139], [-7.138, 5.532, 13.504], [-2.887, 5.516, 13.402], [-11.429, 5.704, 13.356], [-10.093, 7.75, 13.418], [-5.761, 7.791, 13.484], [-1.438, 7.79, 13.477], [-8.722, 7.587, 13.539], [-4.401, 7.631, 13.58], [-0.064, 7.664, 13.488], [-9.426, 3.78, 13.612], [-4.993, 3.732, 13.59], [-0.656, 3.851, 13.558], [-6.596, 8.846, 13.778], [-2.243, 8.819, 13.867], [2.109, 8.838, 13.748], [-7.951, 8.684, 13.757], [-3.605, 8.707, 13.878], [0.734, 8.739, 13.772], [-7.398, 1.926, 13.775], [-2.931, 1.803, 13.797], [-11.759, 2.017, 13.775], [-8.333, 1.033, 14.205], [-3.886, 0.977, 14.337], [-12.515, 0.975, 14.22], [-6.716, 5.04, 14.727], [-2.597, 4.828, 14.555], [-11.029, 5.32, 14.61], [-5.848, 3.795, 14.74], [-1.625, 3.777, 14.561], [-10.346, 3.988, 14.702], [-6.778, 2.656, 14.738], [-2.164, 2.462, 14.721], [-11.37, 2.917, 14.728], [-13.874, 7.719, 16.72], [-14.743, 10.068, 16.532], [-11.612, 8.648, 16.696], [-12.381, 11.101, 16.576], [-13.166, 13.554, 16.554], [-8.526, 7.284, 16.702], [-9.338, 9.576, 16.642], [-10.083, 12.05, 16.561], [-13.09, 5.355, 16.665], [-6.255, 8.198, 16.727], [-7.051, 10.572, 16.647], [-7.747, 12.933, 16.7], [-10.76, 6.261, 16.472], [-16.13, 6.846, 16.72], [-4.003, 9.131, 16.715], [-4.745, 11.509, 16.647], [-5.631, 13.992, 16.536], [-2.572, 12.569, 16.589], [-5.395, 5.873, 16.6], [-14.599, 6.071, 18.34], [-15.395, 8.475, 18.337], [-12.306, 6.986, 18.299], [-13.146, 9.435, 18.288], [-13.934, 11.805, 18.27], [-9.25, 5.603, 18.309], [-10.081, 7.951, 18.309], [-10.875, 10.371, 18.286], [-11.648, 12.741, 18.282], [-6.986, 6.541, 18.313], [-7.802, 8.945, 18.319], [-8.568, 11.286, 18.297], [-9.359, 13.674, 18.308], [-3.916, 5.128, 18.304], [-4.723, 7.478, 18.339], [-5.507, 9.884, 18.335], [-6.259, 12.254, 18.341], [-3.204, 10.828, 18.308], [-4.023, 13.228, 18.293], [-13.865, 7.741, 20.049], [-14.662, 10.118, 20.049], [-11.59, 8.692, 20.049], [-12.386, 11.069, 20.049], [-13.182, 13.446, 20.049], [-8.517, 7.265, 20.049], [-9.314, 9.643, 20.049], [-10.11, 12.02, 20.049], [-13.069, 5.363, 20.049], [-6.242, 8.216, 20.049], [-7.038, 10.594, 20.049], [-7.835, 12.971, 20.049], [-10.793, 6.314, 20.049], [-16.141, 6.79, 20.049], [-3.966, 9.167, 20.049], [-4.762, 11.544, 20.049], [-5.559, 13.922, 20.049], [-2.487, 12.495, 20.049], [-5.445, 5.839, 20.049], [-14.605, 6.076, 21.782], [-15.401, 8.454, 21.782], [-12.329, 7.027, 21.782], [-13.126, 9.405, 21.782], [-13.922, 11.782, 21.782], [-9.257, 5.601, 21.782], [-10.053, 7.978, 21.782], [-10.85, 10.356, 21.782], [-11.646, 12.733, 21.782], [-6.981, 6.552, 21.782], [-7.778, 8.929, 21.782], [-8.574, 11.307, 21.782], [-9.371, 13.684, 21.782], [-3.909, 5.126, 21.782], [-4.706, 7.503, 21.782], [-5.502, 9.88, 21.782], [-6.298, 12.258, 21.782], [-3.226, 10.831, 21.782], [-4.023, 13.209, 21.782]]}, "run_times": ["search of a film's placings with PET-MAD (211 atoms): 241 s on 16 vCPUs (AMD EPYC).", "r²SCAN+rVV10 relaxation of a slab (211 atoms): 559 s on 60 vCPUs (Intel Xeon).", "r²SCAN+rVV10 relaxation of a slab, 4 runs (76 to 135 atoms): 68 to 996 s each on 16 vCPUs (AMD EPYC, Intel Xeon).", "r²SCAN+rVV10 levels of a slab (211 atoms): 175 s on 60 vCPUs (AMD EPYC)."]}